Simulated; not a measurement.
{"formula": "LaCuAl11", "space_group": "C2/m", "property": "orbital make-up of the electronic states", "method": {"name": "r²SCAN, with Löwdin's projections of the states", "program": "our DFT code", "known_error": "In our tests on 61 crystals, our DFT code and VASP agreed within 0.05 eV on a centre and 1 point on a share nine times in ten, but another choice of orbitals often changes a share by 10 to 60% of itself, and typically moves a centre by 0.1 eV, or by 0.3 for an early metal's d and 0.7 for a metal's p."}, "notes": ["Our DFT code projects the states on free atoms' orbitals, made orthogonal by Löwdin's method, and our own script averages over energy, so counts and shares are approximate.", "A shell's centre is the mean energy of the middle 80% of its filled states, over all its element's atoms, and its marks are the means around their 10% and 90% points. Its count includes its share of the bonds, so a formally empty shell has one too.", "Energies are from the Fermi level, and states are counted down to −12 eV, or −17 for La 5d and Al 3p. A shell may have gaps between its marks, so its centre is a mean and needn't be a level. Weight in a distant band can pull a mark far out, and the centre too.", "Densities of states are of both spins, and are converged to about 5%, except beside narrow peaks and in dips. Those at the Fermi level are averaged over about 0.1 eV, so beside a steep edge they take in its tail.", "The rest of the states lies in shells that aren't named, such as most elements' outer s, or in no orbital, as between the atoms. Most metals' empty p shells aren't projected on, so their neighbours' counts and shares take in part of that weight.", "The d shell of La is wide enough to take in part of the neighbours' states, so its weight in the filled states and at the Fermi level can be too high.", "The f shell of La is empty in the free atom, so its count is mixed in from other states, and its weight in the filled states and at the Fermi level depends much on the projection."], "values": {"filled_shells": {"La 5d": {"electrons_per_atom": 2.4, "centre_eV": -2.74, "lower_mark_eV": -6.5, "upper_mark_eV": -0.4}, "La 4f": {"electrons_per_atom": 0.2, "centre_eV": -1.11, "lower_mark_eV": -3.9, "upper_mark_eV": -0.1}, "Cu 3d": {"electrons_per_atom": 9.7, "centre_eV": -4.08, "lower_mark_eV": -5.0, "upper_mark_eV": -3.0}, "Al 3p": {"electrons_per_atom": 2.1, "centre_eV": -4.21, "lower_mark_eV": -8.6, "upper_mark_eV": -0.8}}, "states_at_the_fermi_level_per_eV_per_atom": 0.41, "mean_states_per_eV_per_atom_in_ranges_from_the_fermi_level": {"−1.5 to 0 eV": 0.37, "−0.3 to 0 eV": 0.42, "0 to 0.3 eV": 0.41, "0 to 1.5 eV": 0.45}, "shares_at_the_fermi_level_percent": {"Al 3p": 53, "La 5d": 13, "La 4f": 3, "Cu 3d": 2, "the rest": 28}, "states_at_the_fermi_level_per_eV_per_atom_of_its_element": {"La 5d": 0.69, "La 4f": 0.16, "Cu 3d": 0.12, "Al 3p": 0.26}}, "structure": {"cell": {"a": 5.244, "b": 12.776, "c": 7.101, "beta": 109.72}, "sites": [["La", "2a", 0, 0, 0], ["Cu", "2d", 0, 0.5, 0.5], ["Al", "2c", 0, 0, 0.5], ["Al", "4e", 0.25, 0.25, 0], ["Al", "8j", 0.1077, 0.3904, 0.2319], ["Al", "8j", 0.1738, 0.1772, 0.3569]], "relaxed_in": "r²SCAN", "starting_structure": "a calculated one from the Alexandria database"}, "ground_state": {"method": "r²SCAN", "program": "our DFT code", "energy_above_hull_meV_per_atom": 42, "magnetic_order": "none"}, "notes_on_the_results": {"notes": ["Within 1.5 eV of the Fermi level the density of states, per eV and atom and averaged over about 0.1 eV, is highest (0.52) at the upper end of that range. Within 1.5 eV of the Fermi level it is lowest (0.27) at the lower end of that range."]}, "run_times": {"this_property": ["Our DFT code, r²SCAN single point with density of states (13 atoms, 384 k-points, 1,960-point k-mesh for the density of states): 41 s on 16 vCPUs (AMD EPYC)."]}}